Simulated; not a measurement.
{"formula": "Ti2O3", "space_group": "Cm", "property": "magnetic ground state among collinear orders", "method": {"name": "r²SCAN+U (U = 1.4 eV on Ti)", "program": "dft", "known_error": "On oxides and halides with a U in our tests, it told rightly whether a magnet has a net moment or is an antiferromagnet in 158 of 184, missed measured ordered moments by 0.3 μB on average, and gave an order to 10 of 11 that really have none. Its competing phases and elements may have used any of our builds. Put on one zero, their energies agreed within 0.13 meV per atom in nine of ten, but about one magnetic run in fifty ended in another state."}, "notes": ["The moments are spins alone, and a site's is that within a sphere whose radius is about 0.4 of its atom's shortest bond.", "A label such as Ti1 counts that element's sites, in the structure's order.", "A U can give moments to a compound with one d electron that really has none, as it does the metal SrVO₃, and VO₂, whose ions really pair."], "caution": "Some of these results are doubtful; see the notes after them.", "values": {"magnetic_order": "antiferromagnetic", "kind_of_order_is_decided_in_this_method": true, "net_moment_μB_per_formula_unit": 0.0, "site_moments_μB": {"Ti1": [0.61, -0.61], "Ti2": [0.62, -0.62], "Ti3": [0.61, -0.61], "Ti4": [0.66, -0.66]}, "list_of_orders": [{"order": "spins opposed in all of the Ti2–Ti3 pairs at 2.83 Å, all of the Ti1–Ti2 pairs at 2.95 Å, half of the Ti2–Ti4 pairs at 3.10 Å, none of the Ti1–Ti2 pairs at 3.93 Å, all of the Ti1–Ti4 pairs at 3.99 Å, none of the Ti2–Ti3 pairs at 4.20 Å and none of the Ti1–Ti2 pairs at 4.28 Å", "energy_meV_per_magnetic_atom": -19.8}, {"order": "spins opposed in all of the Ti2–Ti3 pairs at 2.83 Å, all of the Ti1–Ti2 pairs at 2.95 Å, half of the Ti2–Ti4 pairs at 3.10 Å, none of the Ti1–Ti2 pairs at 3.93 Å, none of the Ti1–Ti4 pairs at 3.99 Å, none of the Ti2–Ti3 pairs at 4.20 Å and none of the Ti1–Ti2 pairs at 4.28 Å", "energy_meV_per_magnetic_atom": -19.5}, {"order": "the ground state's order (spins opposed in all of the Ti2–Ti3 pairs at 2.83 Å, all of the Ti1–Ti2 pairs at 2.95 Å, half of the Ti2–Ti4 pairs at 3.10 Å, all of the Ti1–Ti2 pairs at 3.93 Å, all of the Ti1–Ti4 pairs at 3.99 Å, none of the Ti2–Ti3 pairs at 4.20 Å and none of the Ti1–Ti2 pairs at 4.28 Å)", "energy_meV_per_magnetic_atom": -19.3}, {"order": "spins opposed in all of the Ti2–Ti3 pairs at 2.83 Å, all of the Ti1–Ti2 pairs at 2.95 Å, all of the Ti2–Ti4 pairs at 3.10 Å, all of the Ti1–Ti2 pairs at 3.93 Å, none of the Ti1–Ti4 pairs at 3.99 Å, all of the Ti2–Ti3 pairs at 4.20 Å and all of the Ti1–Ti2 pairs at 4.28 Å", "energy_meV_per_magnetic_atom": 0}]}, "structure": {"cell": {"a": 13.804, "b": 3.092, "c": 5.19, "beta": 94.69}, "sites": [["Ti", "2a", 0, 0, 0], ["Ti", "2a", 0.1583, 0, 0.4226], ["Ti", "2a", 0.3681, 0, 0.4706], ["Ti", "2a", 0.7082, 0, 0.9319], ["O", "2a", 0.1176, 0, 0.7681], ["O", "2a", 0.2599, 0, 0.1667], ["O", "2a", 0.4338, 0, 0.806], ["O", "2a", 0.5992, 0, 0.1915], ["O", "2a", 0.7595, 0, 0.5928], ["O", "2a", 0.9352, 0, 0.3081]], "relaxed_in": "r²SCAN+U (U = 1.4 eV on Ti)", "starting_structure": "a calculated one from the Open Quantum Materials Database"}, "ground_state": {"method": "r²SCAN+U", "program": "dft", "energy_above_hull_meV_per_atom": 34}, "notes_on_the_results": {"notes": ["By their coarse meshes of k-points, the list's energies can be several meV off.", "The crystal lies 34 meV per atom above another structure of this formula, one from OQMD in space group Immm.", "Another structure of this formula, one from the Materials Project in space group C2/c, lies 23 meV per atom below the crystal.", "Spins are opposed in all of the Ti2–Ti3 pairs at 2.89 Å and in all of the Ti1–Ti2 pairs at 2.97 Å. The pairs that O bridges at over 140° are Ti–O–Ti at 3.85 Å (147°), all opposed; and Ti–O–Ti at 4.23 Å (140°) and 4.29 Å (164°), all parallel.", "This is the lowest state found from 37 collinear starts. The list's distances and energies, per Ti, are from rougher runs with fewer k-points, on the structure to which parallel spins first relaxed. With the two compared states relaxed and with the full k-points, this state lies 9.9 meV per Ti below the state that parallel spins led to. The order that is lowest in the list has no final run to set against this one, so the pattern of the opposed spins is in doubt. Some spins of a parallel start turned over by themselves, so there is no relaxed parallel state to compare with. The list leaves out further states, from −18.7 up.", "The state that parallel spins led to gains 29 meV per Ti in another structure, to which an opposed order led, and the comparison allows for that.", "The electrons with a U may settle in several states, and this is the lowest that a search found in this cell. A run that starts from free atoms' orbitals, with high parallel spins, ends instead in a metal. That lies 4 meV per atom above the lowest state that a search of the orbitals finds, with both on a starting guess that a learned potential had relaxed and DFT hadn't."]}}